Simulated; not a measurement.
{"formula": "K2Ce2MgSe6", "space_group": "C2/m", "property": "band gap", "method": {"name": "HSE06, without phonons or spin–orbit coupling, but for the values that name the coupling", "program": "dft", "known_error": "In our three tests on gaps that end in an empty f level, HSE06 without spin–orbit coupling lay 0 to 1.1 eV above the measured optical gap."}, "notes": ["The change that spin–orbit coupling makes to the gap is from HSE06 made self-consistent with it.", "Coordinates of k are in the reciprocal axes of the conventional cell.", "The remaining notes are on the crystal's structure and ground state.", "r²SCAN leaves the 4f electron of trivalent Ce at the Fermi level, which can make an insulator a metal. A partly filled 4f shell has several states in r²SCAN, and a calculation can end in one that is up to 0.1 eV per atom above the lowest."], "caution": "The crystal's structure or ground state is in some doubt; see the notes after the results.", "values": {"band_gap_eV": 2.04, "gap_type": "indirect, but nearly direct", "valence_top_at": "Γ", "conduction_bottom_at": "zone-boundary point k = (0, 0, 0.5)", "least_direct_gap_eV": 2.05, "least_direct_gap_at": "Γ", "band_gap_with_spin_orbit_eV": 1.82, "least_direct_gap_with_spin_orbit_eV": 1.83}, "structure": {"cell": {"a": 7.156, "b": 12.372, "c": 8.01, "beta": 107.19}, "sites": [["K", "4g", 0, 0.1662, 0], ["Ce", "4h", 0, 0.3337, 0.5], ["Mg", "2c", 0, 0, 0.5], ["Se", "4i", 0.2589, 0, 0.3008], ["Se", "8j", 0.2318, 0.1652, 0.7015]], "relaxed_in": "r²SCAN+rVV10", "starting_structure": "a calculated one from the Alexandria database"}, "ground_state": {"method": "r²SCAN+rVV10", "program": "dft", "energy_above_hull_meV_per_atom": 70, "band_gap_eV": 1.24, "magnetic_order": "none"}, "notes_on_the_results": {"notes": ["The remaining notes are on the crystal's structure and ground state.", "Its Ce comes out tetravalent, with no moment, which is doubtful in a compound without N, O, F or Cl: in our tests Ce was trivalent in all 30 such compounds that had a gap and a measured structure, though most of their formulas ask for that. So the real crystal, if it exists, may have moments on Ce, and then a narrower gap or none, whatever the method's usual error."]}, "run_times": {"this_property": ["HSE06 single point with band energies, 2 runs (11 atoms): 2.8 min (18 k-points, bands at 6 k-points) and 5.9 min (48 k-points, bands at 5 k-points) on 16 vCPUs (Intel Xeon).", "r²SCAN+SOC single point with band energies (11 atoms, 3×3×3 k-mesh, with a search for the band edges over many further k-points): 18 s on 16 vCPUs (Intel Xeon).", "HSE06+SOC single point with band energies (11 atoms, 18 k-points, bands at 1 k-point): 7.1 min on 32 vCPUs (Intel Xeon).", "r²SCAN single point, 2 runs (11 atoms): 17 s (30 k-points) and 36 s (108 k-points) on 4 vCPUs (Intel Xeon).", "r²SCAN single point with band energies (11 atoms, 30 k-points, bands at 76 k-points): 17 s on 16 vCPUs (Intel Xeon).", "r²SCAN single point with band energies (11 atoms, 30 k-points, bands at 38 k-points): 39 s on 4 vCPUs (Intel Xeon).", "Together these used 6.4 vCPU-hours."]}}